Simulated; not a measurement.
{"formula": "ZrPd4Zn2In", "space_group": "P4/mmm", "property": "relaxed structure and formation energy", "method": {"name": "r²SCAN", "program": "dft", "known_error": "On alloys and other crystals with few anions or none in our tests, it missed measured formation enthalpies by 0.05 eV per atom and volumes by 1.5% on average. Its competing phases and elements may have used any of our builds. Put on one zero, their energies agreed within 0.13 meV per atom in nine of ten, but about one magnetic run in fifty ended in another state."}, "notes": ["A learned potential took the relaxation's first steps, and DFT finished it. No distortion of lower symmetry was looked for, except any that an order of spins or orbitals brings, so the crystal may be unstable against one.", "The hull is built from a list of measured and predicted phases of these elements, in the same method. Most of those were relaxed by a learned potential and then loosely by DFT, which in a few left the potential's cell as it was.", "In our tests the cohesive energies of 22 transition metals missed by 0.4 eV per atom on average, and a compound carries its elements' errors in proportion.", "The states at the Fermi level are averaged over about 0.1 eV.", "A label such as Zn1 counts that element's sites, in the structure's order.", "Our list of phases has no other structure of this formula, so none was compared."], "structure": {"cell": {"a": 4.613, "c": 6.025}, "sites": [["Zr", "1a", 0, 0, 0], ["Pd", "4i", 0, 0.5, 0.2543], ["Zn", "1b", 0, 0, 0.5], ["Zn", "1c", 0.5, 0.5, 0], ["In", "1d", 0.5, 0.5, 0.5]], "relaxed_in": "r²SCAN", "before_relaxation": {"source": "a calculated one from the Open Quantum Materials Database", "space_group": "P4/mmm", "cell": {"a": 4.662, "c": 6.085}, "sites": [["Zr", "1a", 0, 0, 0], ["Pd", "4i", 0, 0.5, 0.2535], ["Zn", "1b", 0, 0, 0.5], ["Zn", "1c", 0.5, 0.5, 0], ["In", "1d", 0.5, 0.5, 0.5]]}}, "values": {"formation_energy_eV_per_atom": -0.599, "energy_above_hull_meV_per_atom": 75, "cohesive_energy_eV_per_atom": 4.03, "band_gap_eV": 0.0, "states_at_fermi_level_per_eV_per_atom": 0.42, "unenhanced_sommerfeld_coefficient_mJ_per_K2_per_mol_of_atoms": 0.98, "density_g_per_cm3": 9.88, "volume_Å3_per_atom": 16.02, "magnetic_order": "none", "dimensions_of_bonding": 3, "is_polar": false, "nearest_neighbours_Å": {"Pd–In": 2.74, "Pd–Zn": 2.74, "Zr–Pd": 2.77}, "neighbours": {"Zr": "8 Pd at 2.77 Å and 6 Zn (2 at 3.01 and 4 at 3.26 Å)", "Pd": "4 Zn (2 at 2.74 and 2 at 2.77 Å), 2 In at 2.74 Å, 2 Zr at 2.77 Å and 2 Pd at 2.96 and 3.06 Å", "Zn1": "8 Pd at 2.74 Å and 2 Zr at 3.01 Å", "Zn2": "8 Pd at 2.77 Å, 2 In at 3.01 Å and 4 Zr at 3.26 Å", "In": "8 Pd at 2.74 Å and 2 Zn at 3.01 Å"}, "lowest_mixture_of_other_formulas": [{"formula": "PdZn", "space_group": "P4/mmm", "share_of_atoms": 0.5, "formation_energy_eV_per_atom": -0.596, "structure_is_from": "the Materials Project"}, {"formula": "Pd2ZrIn", "space_group": "Fm-3m", "share_of_atoms": 0.5, "formation_energy_eV_per_atom": -0.752, "structure_is_from": "the Materials Project"}], "energy_above_that_mixture_meV_per_atom": 75}, "notes_on_the_results": {"notes": ["The formation energy is relative to ω-Zr (lower in r²SCAN than its usual form), fcc Pd (ferromagnetic in r²SCAN, unlike the real metal; the moments lower that metal by about 10 meV per Pd atom), hcp Zn and tetragonal In.", "No lower state came from starting with parallel or opposed spins."]}, "run_times": {"relaxation_and_ground_state": ["The learned potential PET-MAD, first guess at the structure, which DFT may not use (8 atoms): 13 s on 4 vCPUs (AMD EPYC).", "r²SCAN single point, 9 runs: from 8 s (8 atoms, 256 k-points, light settings) to 20 s (16 atoms, 128 k-points, spin-polarised, light settings) on 4 vCPUs (AMD EPYC), summing to 2.0 min.", "r²SCAN single point (16 atoms, 128 k-points, spin-polarised, light settings): 11 s on 16 vCPUs (AMD EPYC).", "r²SCAN relaxation (8 atoms, 294 k-points, 5 steps): 15 s on 4 vCPUs (AMD EPYC).", "r²SCAN relaxation (8 atoms, 720 k-points, 5 steps): 23 s on 16 vCPUs (Intel Xeon).", "r²SCAN single point with band energies (8 atoms, 360 k-points, bands at 174 k-points): 11 s on 4 vCPUs (AMD EPYC).", "Together these used 20 vCPU-minutes."]}}